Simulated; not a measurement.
{"formula": "Sc2S", "space_group": "P6_3mc", "property": "electron–phonon coupling and superconductivity", "method": {"name": "An attempt at harmonic phonons and their coupling to the electrons by linear response in r²SCAN, without spin–orbit coupling, and then at the isotropic Eliashberg equations, with an assumed μ* of 0.13, the conventional value (arXiv:cond-mat/9604124), which we take at the phonons' root mean square energy", "program": "dft", "known_error": "In our tests on 39 superconductors it gave 0.3 to 5.5 times the measured transition temperature, and typically 1.3 times, on 20 its λ was typically 1.5 times the value inferred from experiment, and a few metals that hardly superconduct, or don't, got transitions of up to 12 K."}, "notes": ["The DFT code relaxed the crystal again in r²SCAN, where its volume is the same. Linear response gave its harmonic phonons and their coupling to the electrons, on a mesh that stands for a supercell 11 Å wide. The electrons' smearing of 0.4 eV, with which the phonons were calculated, can hide a weak charge-density wave. For the sums over the Fermi surface, the phonons and their coupling were interpolated onto a much denser mesh."], "caution": "Some of these results are doubtful; see the notes after them.", "structure": {"cell": {"a": 3.54, "c": 11.445}, "sites": [["Sc", "2a", 0, 0, 0], ["Sc", "2b", "1/3", "2/3", 0.232], ["S", "2b", "1/3", "2/3", 0.8658]], "relaxed_in": "r²SCAN", "starting_structure": "a calculated one from the Alexandria database"}, "values": {"electron_phonon_coupling_lambda": null, "superconducting_temperature_K": null}, "ground_state": {"method": "r²SCAN", "program": "dft", "energy_above_hull_meV_per_atom": 36, "magnetic_order": "ferromagnetic", "kind_of_order_is_decided_in_this_method": false}, "notes_on_the_results": {"notes": ["No value is given. The ground state has moments, which a run in PBEsol didn't keep, and this calculation is of the crystal without them.", "The run's numbers follow all the same. They may be far off.", "Coupling: λ = 0.91, with 1.22 states per eV per atom at r²SCAN's Fermi level. The density of states is averaged over much less than 0.1 eV, and a mean over that range differs from it. The phonons that couple have a logarithmic mean of 14.8 meV and a root mean square of 18.3 meV, so λ⟨ω²⟩ = 306 meV². That product goes inversely as the mass of the atoms that move, so it weighs light atoms most, and compares the strength of scattering only between crystals of like masses. The highest phonon is 44.5 meV.", "Phonons under 12.6 meV give half of λ. By wavevector, the 22% of the zone that couples most strongly gives half. The three lowest of the 18 branches give 61%. By the atoms that move, Sc gives 0.70 and S gives 0.22.", "Transition: the isotropic Eliashberg equations give 8.4 K with an assumed repulsion of μ* = 0.13 at the phonons' root mean square energy, 10.3 K with 0.10 and 6.6 K with 0.16. McMillan's formula gives 8.6 K, and Allen and Dynes's 9.1 K.", "The anisotropic equations, which let the gap vary over the Fermi surface as it can in a clean crystal, and follow the density of states away from the Fermi level, give 9.8 K. At a quarter of that temperature, the middle 90% of the states at the Fermi level have gaps of 0.95 to 1.79 meV, a spread of 54% of their mean.", "The coupling makes the electrons 1 + λ = 1.91 times as heavy, and with that their heat capacity over the temperature is γ = 16.46 mJ/(mol K²) per formula unit. The bands alone give a plasma energy of E = 2.1 eV and a Fermi speed of v = 0.17 × 10⁶ m/s, in the mean over directions. Without defects, the London penetration depth is then ħc√(1 + λ)/E = 130 nm. Mitrović's fit gives a superconducting gap of Δ = 1.36 meV for the isotropic transition, and so a coherence length of ħv/(πΔ(1 + λ)) = 13.7 nm.", "With an eighth of the points on the mesh for the Fermi surface, λ comes out within 1%, and the transition within 0.1 K. The full mesh's density of states is within 3% of the converged one. The phonons' own mesh wasn't refined. At q = (0, 0, 0.5) and q = (0.5, 0, 0.5) in the reciprocal axes of the cell that is given, where a distortion would double the primitive cell, the phonons are merely interpolated, so an instability there could be missed.", "The Fermi level lies on a narrow peak, where the density of states is 31% above its mean over about 0.2 eV either way. The smeared phonons don't feel that peak, and scattering would wash it out, so λ may be too high. Spin fluctuations are left out, and if they are strong here they would lower the transition, or remove it.", "The remaining notes are on the crystal's structure and ground state.", "Another structure of this formula, one from OQMD in space group P4/nmm, lies 16 meV per atom below the crystal.", "The magnetic order is undecided, since the lowest states are too close to rank with confidence. DFT often gives a metal weak moments that the real one lacks, so this one's may not be real."]}, "run_times": {"this_property": ["r²SCAN single point, 2 runs (6 atoms): 6 s (98 k-points) and 15 s (980 k-points) on 4 vCPUs (Intel Xeon).", "r²SCAN relaxation (6 atoms, 484 k-points, 4 steps): 20 s on 4 vCPUs (Intel Xeon).", "r²SCAN DFPT electron–phonon coupling with its ground state, Boltzmann resistivity and Eliashberg equations (6 atoms, 432 k-points, 16-point q-mesh, 8,192-point fine k- and q-mesh): 11 min on 16 vCPUs (Intel Xeon).", "Together these used 3.0 vCPU-hours."]}}